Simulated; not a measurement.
{"fragment": "Cu(dmap)", "formula": "CuC5H12NO", "abbreviations": {"dmap": "1-dimethylamino-2-propoxide, C5H12NO"}, "face": "η₂-CuAl(001)", "about": "Part of a network of reactions for the thermal atomic layer deposition of CuAl on itself. The slab was cut from the crystal at rev-vdW-DF2's lattice (a = 12.064, b = 4.085, c = 6.914 Å), and is 11.3 Å thick, with its lowest 70% of atoms held and Al and Cu outermost. That cell is monoclinic, with β = 124.9°. In rev-vdW-DF2 it had the lowest surface energy of 43 endings of 6 low-index faces that aren't polar, each in its smallest cell, at chemical potentials midway between those of the film's equilibria with its two neighbouring solids. In rev-vdW-DF2's tests of this slab with Cl, CO and an adatom, a finer k-mesh than the energies' moved an energy of adsorption by up to 0.02 eV (1.6%), a wider cell (where the site was the same) by 0.01 eV (1.1%), and more held layers by 0.05 eV (3.6%), where the percentages are of those energies' mean size. The film is taken to be this form of the crystal, though it may grow in another, or be amorphous.", "method": "Plane-wave PAW DFT. rev-vdW-DF2 made the structures and vibrations, from starts that learned potentials proposed, and r²SCAN+rVV10, optB88-vdW and RPBE are single points on those structures. optB88-vdW is close kin to rev-vdW-DF2, so their agreement shows little, and RPBE has no dispersion, so it binds large fragments too weakly. A star marks what is adsorbed. Each fragment is alone in its cell on a clean face, where a film that grows is crowded and rough. Energies are electronic, with no zero-point energy unless they say so. The slab is Al60Cu55, with its lowest 80 atoms held, in a cell of 1.23 nm² by 30 Å, with a dipole correction. Its k-mesh is 2×2 shifted for structures and 3×3 shifted for energies, which are extrapolated from a Gaussian smearing of 0.2 eV. Each energy had a search for lower electronic states. rev-vdW-DF2's also tested for a magnet, and the other methods have spin only where it found one. Free molecules and solids were relaxed in rev-vdW-DF2 too, in cells and meshes of their own, and each method has one cutoff for them and the slab. Atoms count as bonded within 1.22 times the sum of their covalent radii plus 0.1 Å, and hollows of different stacking aren't told apart. Wavenumbers are with the slab held still, so by the reduced mass the stretch of a bond to one of its atoms is too low, by up to about half where that atom is much the lighter.", "search": "The learned potential PET-MAD relaxed 112 starts, which were made by docking it at random sites. It then tried 96 changes to the lowest. Another learned potential relaxed 144 more starts. DFT relaxed 5 of the proposed structures.", "known_errors": ["Against 9 binding energies of H, O and small molecules on Ru, Rh and Ir, derived from measurements, the mean absolute error was 0.33 eV (29% of the mean size) in rev-vdW-DF2, 0.49 (43%) in r²SCAN+rVV10, 0.33 (29%) in optB88-vdW and 0.29 (25%) in RPBE. In rev-vdW-DF2, all of them were too strong. RPBE's error is mostly that of NH₃ and two alkanes, which it binds too weakly or not at all. In rev-vdW-DF2, 7 differences between them of over 0.2 eV (0.61 on average) were 25% off, and 100% had the right sign. So rev-vdW-DF2 missed our pass mark (0.2 eV and 25%, with differences under 50% off and 85% right in sign). Trends between faces are barely tested. No measured case had a halogen, a precursor or a large ligand, or was on Mo or a compound.", "In all 26 whole reactions that were checked against tabulated enthalpies (of metal halides, carbonyls and RuO₄), all four methods put the way from the gaseous precursor to the film too far uphill, by a mean 1.6 to 1.9 eV a molecule (47% to 57% of the mean size). Their spread doesn't show this error, and how it's shared among the steps is unknown.", "A random 75 early fragments were searched again, about three times as hard and from another seed. In rev-vdW-DF2 that found a state over 0.1 eV lower (3% of a mean formation energy) in 6 of them, by at most 0.8 eV. The larger ones among them had had about 50 to 65 starts on PET-MAD, where later ones have 112."], "formation_energy_eV": {"reaction": "Cu(solid) + 5 CH4(g) + H2O(g) + NH3(g) → Cu(dmap)* + 6.5 H2(g)", "rev-vdW-DF2": 2.68, "r²SCAN+rVV10": 3.14, "optB88-vdW": 2.44, "RPBE": 4.78, "range": "2.34 eV, 72% of their mean size (0.70 eV without RPBE)", "signs": "agree"}, "in_rev-vdW-DF2": {"bonded": "Cu to 3 Al and 2 Cu; O to 1 Al", "bonds_to_the_slab_Å": {"Cu1–Cu(s)": [2.42, 2.56], "Cu1–Al(s)": [2.51, 2.52, 2.9], "O8–Al(s)": [1.81]}, "own_bonds_Å": {"C2–C6": 1.52, "Cu1–O8": 2.07, "C6–O8": 1.42, "C6–C9": 1.53, "Cu1–N12": 2.13, "C9–N12": 1.48, "N12–C13": 1.47, "N12–C17": 1.48}, "bader_charge_e": -0.81, "bader_charges_e": {"Cu1": -0.07, "C2": 0.02, "C6": 0.53, "O8": -1.31, "C9": 0.3, "N12": -0.95, "C13": 0.31, "C17": 0.3}, "work_function_eV": {"clean": 4.09, "with_it": 3.11}, "d_band_centre_of_the_bonded_atoms_when_clean_eV": -3.59, "largest_move_of_a_slab_atom_Å": 0.4, "poses_and_their_eV_above_it_on_the_structures_mesh": [["Cu to 3 Al and 2 Cu; O to 1 Al", 0.0], ["Cu to 3 Al and 2 Cu; O to 1 Al", 0.09], ["Cu to 3 Al and 2 Cu; O to 1 Al", 0.18]], "structure_Å": "Cu1 0.00 0.00 1.39; C2 1.85 3.08 3.69; H3 2.50 3.66 3.01; H4 2.36 2.99 4.66; H5 0.91 3.64 3.83; C6 1.56 1.71 3.10; H7 2.52 1.19 2.92; O8 0.85 1.83 1.87; C9 0.67 0.89 4.03; H10 -0.27 1.45 4.17; H11 1.15 0.76 5.02; N12 0.33 -0.43 3.44; C13 -0.90 -0.97 4.05; H14 -0.77 -1.13 5.14; H15 -1.73 -0.28 3.88; H16 -1.14 -1.93 3.57; C17 1.44 -1.39 3.64; H18 1.60 -1.57 4.72; H19 2.36 -1.00 3.20; H20 1.19 -2.34 3.14; Cu(s) 0.12 0.28 -1.16; Al(s) 1.31 2.30 0.19; Cu(s) -1.03 -1.68 -0.02; Al(s) -2.07 0.64 0.12; Al(s) 1.49 -1.49 0.01"}, "run_times": ["a search for a fragment's poses with the learned potential PET-MAD (135 atoms): 1,109 s on 16 vCPUs (AMD EPYC).", "relaxations with a learned potential, and not DFT (135 atoms): 38 s on one shared H100.", "rev-vdW-DF2 relaxation of a slab, 6 runs (115 to 135 atoms): 109 to 554 s each on 16 vCPUs (AMD EPYC, Intel Xeon).", "rev-vdW-DF2 single point on a slab, with a search for lower electronic states, 3 runs (115 to 135 atoms): 36 to 521 s each on 16 vCPUs (AMD EPYC).", "r²SCAN+rVV10 single point on a slab, with a search for lower electronic states, 2 runs (115 to 135 atoms): 217 to 228 s each on 16 vCPUs (AMD EPYC).", "optB88-vdW single point on a slab, with a search for lower electronic states, 2 runs (115 to 135 atoms): 113 to 135 s each on 16 vCPUs (AMD EPYC, Intel Xeon).", "RPBE single point on a slab, with a search for lower electronic states, 2 runs (115 to 135 atoms): 67 to 85 s each on 16 vCPUs (AMD EPYC).", "rev-vdW-DF2 force constants of an adsorbate by finite differences in the DFT code, 4 runs (135 atoms): 769 to 2,707 s each on 16 vCPUs (AMD EPYC, Intel Xeon)."]}